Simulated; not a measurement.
{"formula": "SrCaZn4", "space_group": "F-43m", "property": "orbital make-up of the electronic states", "method": {"name": "r²SCAN, with Löwdin's projections of the states", "program": "our DFT code", "known_error": "In our tests on 61 crystals, our DFT code and VASP agreed within 0.05 eV on a centre and 1 point on a share nine times in ten, but another choice of orbitals often changes a share by 10 to 60% of itself, and typically moves a centre by 0.1 eV, or by 0.3 for an early metal's d and 0.7 for a metal's p."}, "notes": ["Our DFT code projects the states on free atoms' orbitals, made orthogonal by Löwdin's method, and our own script averages over energy, so counts and shares are approximate.", "A shell's centre is the mean energy of the middle 80% of its filled states, over all its element's atoms, and its marks are the means around their 10% and 90% points. Its count includes its share of the bonds, so a formally empty shell has one too.", "In our tests against measurement (in arXiv:1505.05245 and arXiv:2007.11150), r²SCAN put the d states of Zn and Cd 1.6 to 3.2 eV too high.", "Energies are from the Fermi level, and states are counted down to −17 eV. A shell may have gaps between its marks, so its centre is a mean and needn't be a level. Weight in a distant band can pull a mark far out, and the centre too.", "Densities of states are of both spins, and are converged to about 5%, except beside narrow peaks and in dips. Those at the Fermi level are averaged over about 0.1 eV, so beside a steep edge they take in its tail.", "The empty d shells of Sr and Ca are projected on for the shares, and not for the counts.", "The d shells of Sr and Ca are wide enough to take in part of the neighbours' states, so their weight at the Fermi level can be too high."], "caution": "Some of these results are doubtful; see the notes after them.", "structure": {"cell": {"a": 7.95}, "sites": [["Sr", "4a", 0, 0, 0], ["Ca", "4c", 0.25, 0.25, 0.25], ["Zn", "16e", 0.6244, 0.6244, 0.6244]], "relaxed_in": "r²SCAN", "starting_structure": "a calculated one from the Alexandria database"}, "values": {"filled_shells": {"Zn 3d": {"electrons_per_atom": 10.0, "centre_eV": -7.25, "lower_mark_eV": -7.6, "upper_mark_eV": -6.9}}, "states_at_the_fermi_level_per_eV_per_atom": 0.58, "mean_states_per_eV_per_atom_in_ranges_from_the_fermi_level": {"−1.5 to 0 eV": 0.44, "−0.3 to 0 eV": 0.64, "0 to 0.3 eV": 0.5, "0 to 1.5 eV": 0.48}, "shares_at_the_fermi_level_percent": {"Sr 4d": 26, "Ca 3d": 23, "Zn 3d": 1, "the rest": 49}, "states_at_the_fermi_level_per_eV_per_atom_of_its_element": {"Sr 4d": 0.92, "Ca 3d": 0.82, "Zn 3d": 0.009}}, "ground_state": {"method": "r²SCAN", "program": "our DFT code", "energy_above_hull_meV_per_atom": 69, "magnetic_order": "none"}, "notes_on_the_results": {"notes": ["Within 1.5 eV of the Fermi level the density of states, per eV and atom and averaged over about 0.1 eV, is highest (0.72) at +1.25 eV. Within 1.5 eV of the Fermi level it is lowest (0.13) at the lower end of that range.", "The rest of the states lies in shells that aren't named, such as most elements' outer s, or in no orbital, as between the atoms. At the Fermi level it is so large that the named shells are a poor description. Most metals' empty p shells aren't projected on, so their neighbours' counts and shares take in part of that weight.", "The remaining notes are on the crystal's structure and ground state.", "Another structure of this formula, one from Alexandria in space group Imm2, lies 60 meV per atom below the crystal."]}, "run_times": {"this_property": ["Our DFT code, r²SCAN single point with density of states, 2 runs (6 atoms, 8×8×8 k-mesh, 14×14×14 k-mesh for the density of states): 34 to 50 s each on 4 vCPUs (Intel Xeon).", "Of these, the runs added for the analysis of the shells (methods run: r²SCAN) used 3.3 vCPU-minutes.", "Of these, the runs added for the analysis of the Fermi level (methods run: r²SCAN) used 2.3 vCPU-minutes.", "A calculation may also rest on runs that weren't added for it."]}}